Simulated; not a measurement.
{"material": "amorphous SiO₂/largely crystalline HfO₂ with an oxide layer of 75% Al and 25% Ge", "family": "dipole layers between amorphous silica and largely crystalline hafnia", "design": {"dopant": "Ge", "codopant": "Al", "share": 75}, "added_cations_1e14_per_cm2": {"Al": 5.44, "Ge": 1.81}, "method": "Learned potentials made this structure. NEP89 quenched the two films, and PET-MAD relaxed them, and then, with every mass set to 25 u, melted the middle of the stack at 5000 K, held it at 3200 K for 4.5 ps, cooled it to 1400 K in 9 ps and then to 100 K, and relaxed it. r²SCAN at 500 eV (PAW, Γ point, dipole correction) then relaxed it for up to 12 steps, towards 0.12 eV/Å. Atoms tagged 0 stayed where the potentials put them, and those tagged 2 moved as one body. The undoped stacks' and crystalline oxides' values were calculated beforehand in the DFT code, with the same PAW files. A threshold shift is the vacuum step of a blank, which is the same stack with a layer of HfO₂, less this stack's.", "check_against_measurements": "This method missed its check: for six elements, differences between mean shifts were 0.32 V off, where 0.25 was allowed and predicting no change gives 0.44. That supports a large change's direction, and not its size. The other quantities are unchecked. Measured with Al alone, in other stacks: +40 mV for each 10¹⁴/cm² (Suarez-Segovia et al., IEEE Electron Device Letters), and +0.12 V for 0.56 nm of its oxide (Zheng et al., IEEE Transactions on Electron Devices, 2022). No measured shift was compared for Ge.", "limits": "There is no silicon channel, gate metal or fixed charge, and the layer was put at the interface by hand. The potentials have no explicit long-range electrostatics. PET-MAD's energies favour large dipoles more than r²SCAN's do, so it probably exaggerates differences between layers. The slab's free faces can set its gap. The melt's height is fixed by an assumed volume for each oxide, which the added thickness mostly repeats.", "note": "This is one small glass. Its step scatters from glass to glass by 0.6 to 1.2 V, depending on the layer, so only the mean of many is a prediction. A state's shares are as the DFT code divides it among the atoms, and another division would give other shares.", "zero_of_the_shifts": "The blank only adds HfO₂ to HfO₂, which should shift nothing, yet its vacuum step lies 0.26 ± 0.05 V from that of the stack with no layer, for an unknown cause. So the zero of these shifts is unsure by about that much, and those from the blank were mostly more negative than the measured ones.", "threshold_shift_of_all_cells_V": {"mean": 0.224, "standard_error": 0.083, "cells": 125, "mean_from_the_stack_with_no_layer": 0.476}, "r2SCAN": {"vacuum_step_hafnia_less_silica_eV": -0.728, "slab_gap_eV": 3.881, "highest_filled_state_shares": {"O": 0.95, "Si": 0.0, "Hf": 0.05, "Al": 0.0, "Ge": 0.0}, "lowest_empty_state_shares": {"O": 0.52, "Si": 0.02, "Hf": 0.22, "Al": 0.04, "Ge": 0.21}, "threshold_shift_V": -0.668, "largest_force_left_eV_per_angstrom": 0.072, "dopants": {"Al": {"effective_coordination_number": 3.89, "oxygen_bond_angstrom": 1.777, "share_of_its_oxygens_on_Si": 0.26, "share_of_its_oxygens_on_Hf": 0.68}, "Ge": {"effective_coordination_number": 4.41, "oxygen_bond_angstrom": 1.794, "share_of_its_oxygens_on_Si": 0.11, "share_of_its_oxygens_on_Hf": 0.89}}, "Si_O_Si_bridges": 44, "oxygens_on_one_Si": 8, "O_O_bonds": 0}, "structure_from_the_learned_potentials": {"cell_angstrom": [10.5, 10.5, 29.0], "elements": "O O Si O Si O O O O O Si Si O O O O O O O Si O O Si O O O O O Si O O O O Si O Si O Si O O Si O O O Si O O O Si O Si Si Si Si Si O O O O O O O O O Si Si Si Si O Si O Si O O O Hf O O O O O O O Hf Hf O O O O O Hf Hf O O O O O O Hf Hf O O Hf O Hf O O Hf Hf O Hf Hf O O Hf O Hf O O Hf O O O O O O Hf O Hf O O Hf O O O Hf O Hf Hf O O Hf Hf O O O Al O O O Al O O O Ge Al Al O O Ge O O Al Al O", "tags": "111011001000011111000100110010101011101010011011010000000011000001111111212212121112222111212211112111111221122112221222212122221122111211222112111111111111111111111", "positions_angstrom": [[2.045, 3.441, 12.163], [10.19, 4.667, 9.655], [1.354, 0.691, 9.48], [2.556, 7.418, 8.875], [2.774, 2.016, 11.918], [6.986, 1.917, 13.013], [2.048, 0.667, 8.048], [3.734, 3.728, 6.114], [1.357, 9.636, 9.999], [0.396, 8.59, 7.83], [4.088, 7.032, 8.524], [5.14, 9.681, 6.995], [4.251, 5.845, 7.437], [2.121, 0.857, 12.874], [5.325, 10.486, 12.245], [8.051, 4.216, 12.514], [0.208, 7.305, 10.046], [0.658, 5.591, 11.89], [7.866, 5.01, 7.725], [4.957, 4.532, 6.799], [5.914, 10.472, 8.197], [10.385, 1.374, 9.305], [1.022, 4.642, 8.688], [4.654, 8.32, 7.735], [8.204, 0.008, 9.508], [6.33, 8.914, 10.328], [7.579, 8.41, 8.026], [7.849, 2.363, 8.465], [8.387, 2.642, 12.588], [9.134, 9.117, 5.953], [9.635, 2.566, 13.606], [1.551, 3.405, 7.776], [7.047, 4.28, 10.086], [1.189, 8.236, 9.178], [7.037, 8.62, 12.859], [10.1, 5.967, 10.686], [4.608, 7.982, 11.992], [7.139, 3.821, 8.545], [3.371, 5.711, 11.963], [9.204, 5.132, 5.582], [2.072, 4.898, 11.461], [6.347, 9.361, 5.92], [3.873, 10.435, 6.322], [2.189, 4.845, 9.821], [5.862, 9.018, 11.872], [7.524, 7.031, 5.839], [6.055, 5.795, 11.984], [2.356, 1.542, 10.437], [2.306, 0.413, 6.464], [4.339, 2.266, 12.288], [7.704, 5.474, 6.177], [7.001, 9.549, 9.02], [0.225, 5.644, 5.97], [2.143, 3.384, 6.234], [7.676, 8.526, 6.4], [5.615, 3.677, 8.015], [6.231, 4.824, 5.77], [2.024, 1.841, 5.731], [4.828, 6.512, 9.836], [8.707, 2.083, 11.095], [0.423, 7.21, 5.514], [0.58, 5.734, 7.564], [1.295, 9.807, 5.798], [1.266, 4.502, 5.405], [0.193, 8.676, 6.239], [4.7, 6.471, 11.445], [7.403, 5.148, 11.39], [8.779, 1.51, 9.581], [8.564, 6.239, 11.054], [5.73, 5.444, 16.103], [5.076, 1.247, 14.653], [5.481, 1.365, 13.058], [9.13, 6.875, 21.76], [3.726, 0.284, 19.984], [7.381, 9.628, 23.534], [5.633, 8.339, 23.154], [8.771, 8.209, 18.923], [2.135, 4.356, 21.57], [6.207, 8.903, 15.787], [3.884, 1.945, 23.592], [3.16, 8.502, 16.571], [5.758, 2.727, 19.141], [10.189, 5.049, 15.342], [9.137, 3.097, 23.158], [0.382, 0.511, 22.06], [5.638, 4.347, 21.573], [0.386, 1.946, 23.587], [1.598, 5.74, 17.646], [8.761, 2.154, 18.64], [7.303, 0.368, 20.032], [9.131, 8.34, 23.152], [9.207, 3.917, 19.322], [3.878, 9.63, 23.528], [7.382, 7.188, 23.58], [5.237, 9.327, 18.144], [8.682, 10.345, 14.966], [0.455, 0.344, 20.017], [2.196, 0.433, 18.08], [7.382, 5.756, 22.054], [9.07, 10.251, 19.294], [8.204, 7.426, 16.317], [3.914, 5.49, 19.897], [6.947, 8.271, 17.657], [10.152, 10.345, 17.524], [10.409, 7.008, 18.416], [3.88, 7.19, 23.58], [3.882, 4.385, 23.526], [2.138, 4.662, 19.312], [8.674, 1.099, 16.508], [0.378, 9.631, 23.524], [3.881, 5.759, 22.054], [5.661, 4.637, 19.287], [1.753, 3.61, 15.566], [7.386, 1.943, 23.595], [3.883, 0.511, 22.066], [0.384, 4.386, 23.521], [1.323, 9.492, 16.844], [5.636, 9.598, 21.575], [2.133, 6.878, 21.756], [5.637, 3.094, 23.16], [2.135, 1.626, 21.772], [7.478, 5.116, 19.87], [5.632, 6.872, 21.764], [2.506, 0.557, 15.741], [2.13, 9.602, 21.57], [9.135, 4.351, 21.57], [2.135, 3.097, 23.156], [5.636, 1.622, 21.779], [4.595, 9.967, 16.25], [0.304, 7.701, 16.526], [9.133, 1.626, 21.774], [7.384, 0.509, 22.067], [1.38, 8.582, 18.862], [10.374, 2.188, 16.242], [5.972, 6.124, 17.648], [2.131, 8.342, 23.149], [1.056, 9.27, 14.632], [5.551, 0.74, 19.109], [0.382, 5.761, 22.048], [7.387, 4.384, 23.528], [9.126, 9.601, 21.574], [1.7, 2.296, 17.309], [7.982, 8.608, 14.556], [0.383, 7.19, 23.576], [3.086, 3.36, 18.188], [3.766, 9.132, 14.244], [3.473, 7.51, 15.104], [1.96, 6.59, 14.794], [4.755, 6.403, 15.243], [0.652, 3.245, 18.823], [1.432, 5.304, 15.945], [0.321, 5.677, 19.912], [9.225, 5.373, 17.802], [7.335, 2.366, 16.003], [2.418, 10.274, 14.152], [8.675, 5.702, 16.092], [0.024, 3.309, 14.896], [7.175, 5.208, 15.423], [5.003, 1.206, 17.179], [2.054, 10.072, 19.688], [7.624, 10.227, 17.699], [5.041, 3.997, 16.331], [0.464, 7.595, 14.712], [5.632, 2.399, 16.006], [9.476, 7.48, 13.943]]}, "structure_after_r2SCAN": {"cell_angstrom": [10.5, 10.5, 29.0], "elements": "O O Si O Si O O O O O Si Si O O O O O O O Si O O Si O O O O O Si O O O O Si O Si O Si O O Si O O O Si O O O Si O Si Si Si Si Si O O O O O O O O O Si Si Si Si O Si O Si O O O Hf O O O O O O O Hf Hf O O O O O Hf Hf O O O O O O Hf Hf O O Hf O Hf O O Hf Hf O Hf Hf O O Hf O Hf O O Hf O O O O O O Hf O Hf O O Hf O O O Hf O Hf Hf O O Hf Hf O O O Al O O O Al O O O Ge Al Al O O Ge O O Al Al O", "tags": "111011001000011111000100110010101011101010011011010000000011000001111111212212121112222111212211112111111221122112221222212122221122111211222112111111111111111111111", "positions_angstrom": [[1.986, 3.371, 12.189], [10.185, 4.658, 9.647], [1.343, 0.682, 9.48], [2.556, 7.418, 8.875], [2.714, 1.934, 11.975], [6.904, 1.858, 13.008], [2.048, 0.667, 8.048], [3.734, 3.728, 6.114], [1.344, 9.63, 9.996], [0.396, 8.59, 7.83], [4.088, 7.032, 8.524], [5.14, 9.681, 6.995], [4.251, 5.845, 7.437], [2.1, 0.745, 12.932], [5.252, 10.406, 12.354], [7.994, 4.157, 12.528], [0.216, 7.291, 10.048], [0.657, 5.561, 11.889], [7.866, 5.01, 7.725], [4.957, 4.532, 6.799], [5.914, 10.472, 8.197], [10.38, 1.378, 9.308], [1.022, 4.642, 8.688], [4.654, 8.32, 7.735], [8.221, -0.011, 9.485], [6.275, 8.958, 10.316], [7.579, 8.41, 8.026], [7.849, 2.363, 8.465], [8.301, 2.574, 12.576], [9.134, 9.117, 5.953], [9.543, 2.414, 13.581], [1.551, 3.405, 7.776], [7.043, 4.276, 10.084], [1.189, 8.236, 9.178], [6.944, 8.456, 12.788], [10.102, 5.951, 10.688], [4.518, 7.942, 11.916], [7.139, 3.821, 8.545], [3.373, 5.621, 11.969], [9.204, 5.132, 5.582], [2.055, 4.826, 11.477], [6.347, 9.361, 5.92], [3.873, 10.435, 6.322], [2.18, 4.804, 9.836], [5.778, 8.973, 11.856], [7.524, 7.031, 5.839], [6.039, 5.775, 11.983], [2.331, 1.496, 10.472], [2.306, 0.413, 6.464], [4.275, 2.202, 12.318], [7.704, 5.474, 6.177], [7.001, 9.549, 9.02], [0.225, 5.644, 5.97], [2.143, 3.384, 6.234], [7.676, 8.526, 6.4], [5.615, 3.677, 8.015], [6.231, 4.824, 5.77], [2.024, 1.841, 5.731], [4.821, 6.464, 9.821], [8.636, 2.049, 11.077], [0.423, 7.21, 5.514], [0.58, 5.734, 7.564], [1.295, 9.807, 5.798], [1.266, 4.502, 5.405], [0.193, 8.676, 6.239], [4.673, 6.416, 11.427], [7.395, 5.122, 11.403], [8.768, 1.499, 9.57], [8.566, 6.2, 11.073], [5.647, 5.273, 16.242], [4.972, 1.228, 14.705], [5.4, 1.317, 13.124], [8.931, 6.442, 21.758], [3.542, -0.136, 19.999], [7.181, 9.195, 23.532], [5.434, 7.906, 23.152], [8.688, 7.985, 18.824], [1.935, 3.922, 21.568], [6.097, 8.649, 15.723], [3.685, 1.512, 23.591], [3.06, 8.223, 16.572], [5.578, 2.33, 19.224], [10.074, 4.836, 15.329], [8.937, 2.663, 23.156], [0.183, 0.078, 22.058], [5.439, 3.914, 21.572], [0.187, 1.512, 23.585], [1.453, 5.445, 17.664], [8.641, 1.764, 18.752], [7.095, -0.077, 20.018], [8.932, 7.907, 23.15], [9.024, 3.608, 19.33], [3.678, 9.196, 23.526], [7.182, 6.754, 23.579], [5.153, 9.034, 18.11], [8.557, 10.115, 14.83], [0.3, -0.028, 20.008], [2.065, 0.099, 18.094], [7.183, 5.323, 22.052], [8.908, 10.137, 19.216], [8.096, 7.168, 16.232], [3.743, 5.067, 19.874], [6.897, 8.017, 17.628], [10.067, 10.162, 17.432], [10.261, 6.707, 18.406], [3.68, 6.756, 23.578], [3.683, 3.952, 23.524], [1.948, 4.294, 19.296], [8.554, 0.812, 16.379], [0.178, 9.198, 23.523], [3.681, 5.325, 22.052], [5.443, 4.227, 19.152], [1.629, 3.362, 15.563], [7.187, 1.51, 23.593], [3.684, 0.078, 22.064], [0.185, 3.953, 23.52], [1.202, 9.191, 16.83], [5.437, 9.165, 21.574], [1.934, 6.445, 21.754], [5.437, 2.66, 23.159], [1.936, 1.192, 21.77], [7.262, 4.674, 19.799], [5.433, 6.439, 21.762], [2.37, 0.296, 15.753], [1.93, 9.168, 21.568], [8.935, 3.917, 21.569], [1.936, 2.664, 23.154], [5.436, 1.189, 21.777], [4.498, 9.687, 16.266], [0.168, 7.416, 16.498], [8.934, 1.193, 21.772], [7.184, 0.075, 22.065], [1.247, 8.232, 18.826], [10.2, 1.992, 16.215], [5.917, 6.08, 17.674], [1.932, 7.908, 23.148], [0.96, 9.01, 14.605], [5.353, 0.373, 19.164], [0.182, 5.327, 22.046], [7.188, 3.951, 23.527], [8.927, 9.168, 21.572], [1.507, 1.946, 17.292], [7.868, 8.36, 14.484], [0.183, 6.757, 23.574], [2.899, 3.019, 18.137], [3.652, 8.888, 14.252], [3.357, 7.239, 15.118], [1.844, 6.338, 14.789], [4.544, 6.022, 15.338], [0.474, 2.905, 18.808], [1.322, 5.054, 15.956], [0.108, 5.304, 19.897], [9.059, 5.083, 17.78], [7.219, 2.155, 16.083], [2.311, 10.05, 14.146], [8.545, 5.439, 16.081], [-0.075, 3.107, 14.892], [7.012, 4.952, 15.452], [4.858, 0.918, 17.222], [1.884, 9.697, 19.684], [7.532, 10.011, 17.598], [5.131, 3.824, 16.854], [0.343, 7.331, 14.68], [5.523, 2.191, 16.191], [9.379, 7.268, 13.861]]}, "run_times": ["melt and quench of 2 cells with the learned potential PET-MAD, 64 runs (165 atoms): 2,256 to 6,742 s each on 4 vCPUs (AMD EPYC, Intel Xeon).", "r²SCAN relaxation, 128 runs (165 atoms): 96 to 715 s each on 16 vCPUs (AMD EPYC, Intel Xeon).", "HSE06 single point, 4 runs (165 atoms): 383 to 537 s each on 16 vCPUs (AMD EPYC)."]}